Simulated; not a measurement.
{"formula": "Ca2TiSnSi2O10", "space_group": "P-1", "property": "point defect", "of": {"defect": "N on O's site", "site": ["O", "2i", 0.1001, 0.6843, 0.8735]}, "method": {"name": "HSE06 supercell at one k-point, with the atoms held where r²SCAN left them after a search in PBEsol, and corrected for its size", "program": "VASP 6.6.1, with our DFT code for the band gap and the permittivities, and pydefect 0.10.1 for the correction"}, "notes": ["Only the nearest neighbours are listed, so longer bonds may be left out.", "The remaining notes are on the crystal's structure and ground state.", "In a wide-gap oxide of Ti, V, Nb, Ta, Mo or W, the gap in r²SCAN is typically 0 to 15% below the measured edge of absorption, by our tests."], "values": {"host_band_gap_eV": 5.05, "stable_charges": [3, 2, 1, 0, -1], "transition_levels": [{"charges": "+3/+2", "above_valence_band_eV": 0.8, "below_conduction_band_eV": 4.24}, {"charges": "+2/+1", "above_valence_band_eV": 1.76, "below_conduction_band_eV": 3.29}, {"charges": "+1/0", "above_valence_band_eV": 1.99, "below_conduction_band_eV": 3.06}, {"charges": "0/-1", "above_valence_band_eV": 2.08, "below_conduction_band_eV": 2.96}]}, "structure": {"cell": {"a": 5.462, "b": 5.534, "c": 7.132, "alpha": 104.47, "beta": 103.35, "gamma": 106.02}, "sites": [["Ca", "2i", 0.3334, 0.6666, 0.2245], ["Ti", "1a", 0, 0, 0], ["Sn", "1b", 0, 0, 0.5], ["Si", "2i", 0.3211, 0.6837, 0.7513], ["O", "2i", 0.0799, 0.9243, 0.2405], ["O", "2i", 0.1001, 0.6843, 0.8735], ["O", "2i", 0.2682, 0.3871, 0.5994], ["O", "2i", 0.3222, 0.8879, 0.6206], ["O", "2i", 0.386, 0.2418, 0.0783]], "relaxed_in": "r²SCAN", "starting_structure": "a calculated one from the Materials Project"}, "ground_state": {"method": "r²SCAN", "program": "our DFT code", "energy_above_hull_meV_per_atom": 1, "magnetic_order": "none"}, "notes_on_the_results": {"notes": ["Charges from +3 to −1 were calculated, in a supercell of 80 atoms whose images lie 10.1 Å apart. There, at one mean-value k-point, away from Γ, VASP relaxed 17 defect structures with PBEsol, and then, with r²SCAN, the best at each charge that the defect held. A relaxation stops, often at its first step in the second functional, once it is predicted to gain under 4 meV more in the first or 8 meV in the second, and that gain is counted. One that runs out of steps may have up to 50 meV left. The size correction (after Kumagai and Oba) uses a static permittivity of 11 to 21 by axis. Of three sites it is on the one that is lowest at a charge of −1, by 0.21 and 0.26 eV in PBEsol. Its other charges were started only there, and on another site its levels may differ. Of the five sites that O has, only three were calculated.", "VASP then ran HSE06 on five of the defect's structures and on the perfect cell, with the atoms held. Those are the states that were stable in r²SCAN or might become so, and the hybrid hasn't tested any other charge. The valence-band top is the perfect cell's highest level, moved by r²SCAN's step from its k-point to the true top, and the gap of 5.0 eV is HSE06's by our DFT code. These values leave out spin–orbit coupling, which hardly changes the ground state's gap.", "As the Fermi level rises through the gap, the defect's charge goes from +3 to +2, then +1, then 0, then −1. (+3/+2) lies 0.80 eV above the valence-band top and 4.24 eV below the conduction-band bottom. (+2/+1) lies 1.76 eV above the valence-band top and 3.29 eV below the conduction-band bottom. (+1/0) lies 1.99 eV above the valence-band top and 3.06 eV below the conduction-band bottom. (0/−1) lies 2.08 eV above the valence-band top and 2.96 eV below the conduction-band bottom.", "Counting from the valence-band top, the study from r²SCAN's energies, in the same gap, has (+3/+2) at 0.64 eV; (+2/0) at 1.72 eV; (0/−1) at 2.13 eV.", "At a charge of −1, it has 1 Si at 1.68 Å, 1 Ti at 1.85 Å and 2 Ca at 2.42 to 2.51 Å, where O had 1 Si at 1.64 Å, 1 Ti at 2.03 Å and 2 Ca at 2.43 to 2.57 Å. At a charge of 0, with one unpaired electron and 75% of the atoms' spin on one N, it has 1 Si at 1.73 Å, 1 Ti at 2.01 Å and 1 Ca at 2.45 Å, where O had 1 Si at 1.64 Å, 1 Ti at 2.03 Å and 1 Ca at 2.43 Å. At a charge of +1, it has 1 O at 1.50 Å, 1 Si at 1.78 Å, 1 Ti at 2.01 Å and 1 Ca at 2.51 Å, where O had 1 Si at 1.64 Å, 1 Ti at 2.03 Å and 1 Ca at 2.43 Å, and lies 0.7 Å off the site, and one O atom has moved 0.8 Å towards the defect's site. At a charge of +2, with one unpaired electron and 91% of the atoms' spin on one N and one O, it has 1 O at 1.36 Å, 1 Si at 1.84 Å and 1 Ti at 2.10 Å, where O had 1 Si at 1.64 Å, 1 Ti at 2.03 Å and 1 Ca at 2.43 Å (of which 1 Ca is now 2.88 Å away), and lies 0.7 Å off the site, and one O atom has moved 0.9 Å towards the defect's site. At a charge of +3, it has 2 O at 1.41 to 1.48 Å and 1 Ti at 2.04 Å, where O had 1 Si at 1.64 Å, 1 Ti at 2.03 Å and 1 Ca at 2.43 Å (of which 1 Ca is now 3.85 Å away and 1 Si is now 1.95 Å away), and lies 1.3 Å off the site.", "The charges +1 and 0 are stable by 0.11 eV at most, which is within this method's error, so they may not all be stable. In the study in r²SCAN, the last hole at a charge of +3 is bound hardly more deeply, if at all, than one that traps itself in the perfect crystal, which gains 1.06 eV with its self-interaction avoided. So it may belong or pass to the host, and that charge may not be stable. In such a compound of Ti, HSE06's gap may be too wide as well as too narrow, and the levels' depths err with it."], "on_the_method": {"known_error": "Only two deep acceptors' levels were checked, which were 0.06 and 0.13 eV deeper than measured."}}, "run_times": {"this_property": ["Our DFT code, r²SCAN single point (16 atoms, 60 k-points): 14 s on 4 vCPUs (Intel Xeon).", "Our DFT code, HSE06 single point with band energies (16 atoms, 36 k-points, bands at 6 k-points): 74 s on 16 vCPUs (AMD EPYC).", "Our DFT code, r²SCAN single point with band energies (16 atoms, 120 k-points, bands at 4 k-points): 10 s on 16 vCPUs (AMD EPYC).", "Our DFT code, r²SCAN DFPT Γ-point phonons, permittivity and Born charges with their ground state (16 atoms, 60 k-points, further k-points of its own for the field's response): 32 s on 16 vCPUs (AMD EPYC).", "pydefect, finite-size charge corrections, 22 runs: 2 to 3 s each on 4 vCPUs (AMD EPYC), summing to 54 s.", "Its runs, timed or not, include those on the perfect crystal, and the semilocal search for the defect's structures."]}}